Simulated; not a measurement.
{"film": "amorphous In–Sb oxide (In:Sb = 5:1)", "defect": "an oxygen vacancy", "series": "Oxygen vacancies in amorphous In–Sb oxide (In:Sb = 5:1), from site to site", "method": "Plane-wave PAW DFT in our DFT code, at the one k-point (¼, ¼, ¼) and at the film's own fixed lattice. r²SCAN found the structures, with the middle of a smooth cutoff at 330 eV in the searches and then at 540 eV. HSE06, DD-PBE0 and HISS are single points at those structures, at 510 eV. DD-PBE0 has 1/ε∞ = 0.25 of exact exchange, by the film's calculated ε∞, and HISS is a double range-separated hybrid. An even number of electrons was relaxed without spin, and then tested for a lower magnetic state in r²SCAN, but in the hybrids only at saddles with a narrow gap. \"HSE06, relaxed\" is no single point, but has each structure converged again in HSE06. At each charge DFT relaxed starting structures about the site, and for a full shell that stayed there a learned potential proposed more. The lowest form at the site was taken, which needn't be the lowest in the cell. Where hops were searched, it then settled, step by step, into any lower minimum that it reaches with its electrons kept, either over less than 0.2 eV or, if that minimum is no hop away, by a way no higher than its lowest hop. Values are for the settled form unless they say otherwise. A vacancy lies at that O site of the perfect film which is left over when all O are matched to those by the least movement, so it can move while trapped electrons stay on some of the same metals. An ionised one often settles at another site, and its main level then includes that move. Annealing, which wasn't done, would let an ionised one find lower sites and the glass close up further about it, and so raise its levels. Where no other start held two electrons, some moved metals or an O by 1 to 3 Å to make room for them, and how fast such a form arises is unknown. A hop moves an O or H by over 1.5 Å to another site, or changes what an H is bonded to. It keeps any trapped electrons at every minimum and saddle on its way, and in r²SCAN has a barrier back of at least 0.15 eV. Its barrier is r²SCAN's highest saddle over the start, with no zero-point energy or correction for images. Where it has several, those within 0.1 eV of that one were tested too, and some lower ones, as where its prefactor is large. Its rate adds the waiting time over any of them that lengthens the wait by a quarter or more in some method. An untested one may still be the slowest. A rate is along that one way, and counts no time in any minimum but the start. A hop's end may fall further. A single hop may be undone, so these aren't the activation energies of diffusion. Climbing-image nudged elastic bands (NEBs) ran towards the likeliest neighbouring minima. A saddle was sought at each hump, and any that converged was relaxed down both sides, until saddles, or NEBs with no hump, joined the two ends, or a few rounds had run. The lowest hops found are given, with each sort of end in turn. Rates are from harmonic transition-state theory with quantum modes and no thermal expansion, times Skodje and Truhlar's tunnelling factor for a parabolic barrier. A prefactor is one saddle's rate divided by exp(−barrier/kT), so it includes the zero-point energy, which the barrier leaves out. Every method's rate has r²SCAN's prefactor, in which any other mode within 15 cm⁻¹ of zero counts as 15. The modes are the whole cell's, at the lower cutoff. Structures and charges are r²SCAN's. A metal counts as bonded to O and to H within 2.65 and 2.45 Å for In and 2.55 and 2.25 Å for Sb. A bond to O is broken or made if it passes that by 0.15 Å on both sides. Coordinates are in Å from the O, the vacant site, the H or the middle of two H.", "film's_making": "The film is modelled by 6 cubic and periodic cells of 160 atoms, with no surface and no hydrogen of their own. They're fully oxidised (In at +3, Sb at +5), so no cation dopes them, and they have no carriers. A learned potential cooled each from a melt, at 30 K/ps from 1,900 to 700 K, at no pressure. Its cations began mixed at random, and cells so small can't show whether they would separate. 4 more of this film's cells were dropped for an O–O bond. r²SCAN relaxed the cells to zero pressure, though a cube keeps a shear stress, mostly of 1 to 2 GPa, and aged them: it put a vacancy (neutral, and +2) or a proton at each O, or a hydride beside each metal atom, relaxed, undid that and relaxed again, and kept forms that were over 0.04 eV lower with no O–O or metal–metal bond. A wider search can still find lower ones. A sputtered or ALD film isn't made so, and its structure may differ.", "known_errors": "A random sample of defects was repeated, across some tens of amorphous oxides of In or Sn with various other cations. At the same structures, 55 r²SCAN barriers differed in VASP by 0.04 eV (root mean square; 5% of their mean). Against the RPA at the same structures, 227 barriers differed by 14% of their mean in r²SCAN, 8% in HSE06, 7% in DD-PBE0 and 18% in HISS (root mean squares). On average r²SCAN's were 7% lower, and HISS's 7% higher. The following tests are of the same methods in amorphous In–Ga–Zn oxides, and not in this film. At 34 sites r²SCAN's search was repeated with twice the effort and another seed. Of their 50 lowest barriers, 37 stayed within 0.05 eV. The rest moved by a median of 24%, and three several-fold, mostly as the defect began in another form. At the full cutoff and with opposite finite differences, 12 hops' r²SCAN prefactors moved by 0.08 of a decade (root mean square; 20%), but the harmonic approximation itself wasn't tested. Converged again in cells eight times as large, in r²SCAN at the lower cutoff, 61 barriers moved by 0.10 eV (root mean square; 12% of their mean), and most where the defect rearranges the film widely. Nine more had saddles whose filled level lay over r²SCAN's conduction edge or within 0.3 eV of it, and at least four of those ionised. Even with their electrons kept at the defect, the nine fell by 25% on average (17% in HSE06 at those structures), and two by over 75%. ", "lab_check": "Nothing that this method gives for defects in this film has been checked against measurements. Against six measured amorphous oxides with Sn or Mg, HSE06's gaps were on average 31% too narrow, and HISS's and DD-PBE0's 12 and 15% off (root mean squares). What follows is of the same method in oxides of In, Ga and Zn alone. We found no measured barrier or rate that is known to be this defect's, so these values are unchecked. Models of films' anneals and transistors' drift that were built on like calculations have missed their tests against measurements.", "cell": {"atoms": "In50 Sb10 O100", "side_Å": 12.83, "film's_density_g/cm³": 6.74}, "site": "cell 2, site 60 (In4), an O that was chosen at random, apart from its cell's others", "charges": [{"charge": "+2", "start": {"vacant_O_site_in_the_perfect_film,_which_isn't_the_chosen_one": {"its_metals_(and_how_many_O_each_has)": "Sb at 1.97 Å (6 O), In at 2.16 Å (6 O), In at 2.23 Å (7 O)", "Bader_charge_e": -1.25, "electron's_potential_energy_over_the_mean_at_O_eV": 0.11}}, "search": "30 relaxations at neighbouring places, 229 NEBs and 262 saddles", "hops": [{"hop": "the vacancy moves", "saddles_on_the_way": 2, "at_the_highest": "a rearrangement on the way", "film's_change": {"furthest_move": "O by 1.60 Å", "move_over_0.5_Å": "8 O, 1 Sb and 1 In", "bonds_broken": "6 In–O and 1 Sb–O", "bonds_made": "5 In–O and 1 Sb–O"}, "saddle": {"its_unstable_mode_moves_most": "O", "moving_O's_metals": "In at 2.17 Å (5 O), In at 2.21 Å (6 O), In at 2.25 Å (5 O)", "atoms_within_3.5_Å_of_the_moving_O_xyz": "O 0.00 0.00 0.00; In 1.75 1.24 -0.33; In -1.71 0.63 1.25; In 0.70 -1.85 -1.06; O 0.55 1.43 -2.13; Sb -1.28 0.92 -2.15; O -2.51 -0.06 -1.15; O 2.61 -0.57 -1.08; O 2.04 1.23 1.73; O -2.39 -1.41 1.19; In 1.26 -0.41 2.74; O -0.57 0.70 3.07; O -1.14 -3.03 -0.94", "imaginary_wavenumber_cm⁻¹": 104}, "end": {"metals_about_the_emptied_site": "In2Sb"}, "end_over_the_start_eV": {"r²SCAN": 0.49, "HSE06": 0.34, "DD-PBE0": 0.35, "HISS": 0.33, "HSE06, relaxed": 0.31}, "barrier_eV": {"r²SCAN": 0.65, "HSE06": 0.64, "DD-PBE0": 0.65, "HISS": 0.67, "HSE06, relaxed": 0.63}, "barrier's_range_across_methods": {"eV": 0.04, "percent_of_their_mean": 7}, "zero-point_change_eV": -0.03, "rates": {"100 °C": {"prefactor_THz": 89.0, "log10_of_the_rate_per_second": {"r²SCAN": 5.2, "HSE06": 5.3, "DD-PBE0": 5.2, "HISS": 4.9, "HSE06, relaxed": 5.4}, "range_in_decades": 0.6}, "250 °C": {"prefactor_THz": 88.0, "log10_of_the_rate_per_second": {"r²SCAN": 7.7, "HSE06": 7.8, "DD-PBE0": 7.7, "HISS": 7.5, "HSE06, relaxed": 7.9}, "range_in_decades": 0.4}, "400 °C": {"prefactor_THz": 88.0, "log10_of_the_rate_per_second": {"r²SCAN": 9.1, "HSE06": 9.1, "DD-PBE0": 9.1, "HISS": 8.9, "HSE06, relaxed": 9.2}, "range_in_decades": 0.3}}}, {"hop": "the vacancy moves", "saddles_on_the_way": 5, "film's_change": {"furthest_move": "O by 2.39 Å", "move_over_0.5_Å": "17 O, 8 In and 1 Sb", "bonds_broken": "18 In–O and 1 Sb–O", "bonds_made": "12 In–O and 1 Sb–O"}, "saddle": {"its_unstable_mode_moves_most": "O", "moving_O's_metals": "In at 2.06 Å (5 O), In at 2.10 Å (5 O), In at 2.22 Å (7 O)", "atoms_within_3.5_Å_of_the_moving_O_xyz": "O 0.00 0.00 0.00; In -2.03 -0.34 -0.04; In 0.84 1.81 0.65; In 1.63 -1.49 -0.13; O 2.58 0.59 0.30; O -1.81 0.01 2.07; In 0.11 -0.50 2.78; O 0.38 -2.73 -1.36; O 1.99 -0.82 -2.23; O 1.75 -1.62 2.01; O -1.17 -0.77 -2.90; O 1.35 1.43 2.68; O -2.81 1.32 -1.18; O -2.37 -2.22 -0.78; O -0.88 3.04 1.12; In 0.63 0.29 -3.30", "imaginary_wavenumber_cm⁻¹": 68}, "end": {"metals_about_the_emptied_site": "In4"}, "end_over_the_start_eV": {"r²SCAN": -0.24, "HSE06": -0.36, "DD-PBE0": -0.36, "HISS": -0.44, "HSE06, relaxed": -0.37}, "barrier_eV": {"r²SCAN": 0.9, "HSE06": 0.79, "DD-PBE0": 0.8, "HISS": 0.75, "HSE06, relaxed": 0.74}, "barrier's_range_across_methods": {"eV": 0.16, "percent_of_their_mean": 20}, "zero-point_change_eV": -0.01, "other_saddles_that_slow_it": [{"over_r²SCAN's_highest_eV": {"r²SCAN": -0.03, "HSE06": -0.02, "DD-PBE0": -0.03, "HISS": -0.03}, "imaginary_wavenumber_cm⁻¹": 81, "zero-point_change_eV": -0.01, "prefactor_THz": {"100 °C": 110.0, "250 °C": 120.0, "400 °C": 120.0}}, {"over_r²SCAN's_highest_eV": {"r²SCAN": -0.04, "HSE06": -0.03, "DD-PBE0": -0.03, "HISS": -0.03}, "imaginary_wavenumber_cm⁻¹": 46, "zero-point_change_eV": 0.0, "prefactor_THz": {"100 °C": 19.0, "250 °C": 21.0, "400 °C": 23.0}}, {"over_r²SCAN's_highest_eV": {"r²SCAN": -0.05, "HSE06": -0.07, "DD-PBE0": -0.07, "HISS": -0.12}, "imaginary_wavenumber_cm⁻¹": 34, "zero-point_change_eV": 0.0, "prefactor_THz": {"100 °C": 46.0, "250 °C": 54.0, "400 °C": 58.0}}], "rates": {"100 °C": {"prefactor_THz": 43.0, "log10_of_the_rate_per_second": {"r²SCAN": 1.2, "HSE06": 2.7, "DD-PBE0": 2.6, "HISS": 3.2, "HSE06, relaxed": 3.3}, "range_in_decades": 2.2}, "250 °C": {"prefactor_THz": 48.0, "log10_of_the_rate_per_second": {"r²SCAN": 4.6, "HSE06": 5.7, "DD-PBE0": 5.6, "HISS": 6.1, "HSE06, relaxed": 6.2}, "range_in_decades": 1.6}, "400 °C": {"prefactor_THz": 51.0, "log10_of_the_rate_per_second": {"r²SCAN": 6.5, "HSE06": 7.4, "DD-PBE0": 7.3, "HISS": 7.6, "HSE06, relaxed": 7.7}, "range_in_decades": 1.2}}, "notes": ["Its rates count the other saddles given too, while the barrier and the prefactor beside them are those of r²SCAN's highest alone. A height over it is from single points at both saddles, as the search left them, with spin tested only at a narrow gap. Relaxed HSE06 takes HSE06's."]}, {"hop": "the vacancy moves", "saddles_on_the_way": 4, "film's_change": {"furthest_move": "O by 3.26 Å", "move_over_0.5_Å": "10 O, 1 Sb and 4 In", "bonds_broken": "10 In–O and 1 Sb–O", "bonds_made": "9 In–O and 2 Sb–O"}, "saddle": {"its_unstable_mode_moves_most": "O", "moving_O's_metals": "In at 2.00 Å (5 O), In at 2.19 Å (6 O), In at 2.26 Å (5 O)", "atoms_within_3.5_Å_of_the_moving_O_xyz": "O 0.00 0.00 0.00; In -0.67 0.24 -1.87; In -0.23 0.84 2.01; In 2.25 0.11 0.05; O 1.59 1.34 -1.50; O 1.62 -0.26 2.03; O -1.07 -1.18 2.25; In 0.69 -2.34 1.61; O 0.86 2.57 1.28; O -2.49 -1.12 -1.49; In 0.47 3.02 -0.68; O -0.61 -3.13 0.01; O -0.48 2.35 -2.45", "imaginary_wavenumber_cm⁻¹": 42}, "end": {"metals_about_the_emptied_site": "In4"}, "end_over_the_start_eV": {"r²SCAN": -0.43, "HSE06": -0.58, "DD-PBE0": -0.57, "HISS": -0.71, "HSE06, relaxed": -0.58}, "barrier_eV": {"r²SCAN": 1.12, "HSE06": 1.08, "DD-PBE0": 1.11, "HISS": 1.26, "HSE06, relaxed": 1.06}, "barrier's_range_across_methods": {"eV": 0.2, "percent_of_their_mean": 18}, "zero-point_change_eV": -0.04, "rates": {"100 °C": {"prefactor_THz": 250.0, "log10_of_the_rate_per_second": {"r²SCAN": -0.7, "HSE06": -0.2, "DD-PBE0": -0.5, "HISS": -2.6, "HSE06, relaxed": 0.1}, "range_in_decades": 2.7}, "250 °C": {"prefactor_THz": 240.0, "log10_of_the_rate_per_second": {"r²SCAN": 3.6, "HSE06": 3.9, "DD-PBE0": 3.7, "HISS": 2.3, "HSE06, relaxed": 4.2}, "range_in_decades": 1.9}, "400 °C": {"prefactor_THz": 240.0, "log10_of_the_rate_per_second": {"r²SCAN": 6.0, "HSE06": 6.3, "DD-PBE0": 6.1, "HISS": 5.0, "HSE06, relaxed": 6.4}, "range_in_decades": 1.5}}}]}, {"charge": "0", "start": {"vacant_O_site_in_the_perfect_film": {"its_metals_(and_how_many_O_each_has)": "In at 2.11 Å (5 O), In at 2.14 Å (6 O), In at 2.23 Å (6 O), In at 2.38 Å (7 O)", "Bader_charge_e": -1.29, "electron's_potential_energy_over_the_mean_at_O_eV": 0.38}, "trapped_electrons": {"of_the_highest_filled_level": "In with 3 O has 24% (and gains 0.82 e), In with 5 O has 8% (and gains 0.24 e)", "closest_of_those_metals": "In–In at 3.02 Å, against 5.41 in the perfect film"}}, "search": "12 relaxations at neighbouring places, 8 NEBs and 14 saddles", "ionising": "It can give electrons to the conduction band. In r²SCAN the lowest such way found has its top 0.39 eV over the start. That is only an upper bound, and has no rate, since the band lies well over its true edge at this k-point.", "hops": "None with a converged saddle and its electrons trapped all the way was found within about 3.5 eV, which doesn't show that there is none.", "notes": ["The search went on past any minimum in which its electrons stayed on the same two metals, or in the same lone pair of a Sn, Sb or Ge, and counted that as its own site."]}], "note_on_the_runs": "A run of rough relaxations has up to four, with the time of all and the steps of the longest.", "run_times": ["rough r²SCAN relaxations of a search, in our DFT code, 17 runs (159 atoms): 103 to 1,673 s each on 4 vCPUs (AMD EPYC, AMD EPYC 9755, Intel Xeon).", "rough r²SCAN bands, with their saddles and descents, in our DFT code, 237 runs (159 atoms): 151 to 7,040 s each on 4 vCPUs (AMD EPYC, AMD EPYC 9755, Intel Xeon).", "r²SCAN saddle search and single point, in our DFT code, 4 runs (159 atoms): 208 to 530 s each on 8 vCPUs (AMD EPYC, Intel Xeon).", "single points in HSE06, DD-PBE0, HISS, with the search for lower states, in our DFT code, 6 runs (159 atoms): 36 to 60 s each on one H100.", "HSE06 saddle search and single point, in our DFT code, 3 runs (159 atoms): 37 to 75 s each on one H100.", "r²SCAN relaxation and single point, in our DFT code, 3 runs (159 atoms): 127 to 393 s each on 8 vCPUs (AMD EPYC, Intel Xeon).", "HSE06 relaxation and single point, in our DFT code, 3 runs (159 atoms): 20 to 22 s each on one H100.", "the whole cell's rough r²SCAN force constants, by finite differences, in our DFT code, 8 runs (159 atoms): 150 to 266 s each on one H100.", "single points in r²SCAN, HSE06, DD-PBE0, HISS, with the search for lower states, in our DFT code, 7 runs (159 atoms): 38 to 42 s each on one H100."]}